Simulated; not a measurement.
{"formula": "WMo3Cr4", "space_group": "Pmmm", "property": "magnetic ground state among collinear orders", "method": {"name": "r²SCAN", "program": "dft", "known_error": "On metals of V to Ni other than oxides and halides in our tests, it told rightly whether a magnet has a net moment or is an antiferromagnet in 82 of 96, made strong magnets' net moments 14% too large on average, and gave moments to 13 of 22 that have no magnetic order. Its competing phases and elements may have used any of our builds. Put on one zero, their energies agreed within 0.13 meV per atom in nine of ten, but about one magnetic run in fifty ended in another state."}, "notes": ["The moments are spins alone, and a site's is that within a sphere whose radius is about 0.4 of its atom's shortest bond.", "A label such as Mo1 counts that element's sites, in the structure's order.", "Moments that are too large can reverse the polarisation's sign, as they do in iron.", "r²SCAN puts the magnetic metals Cr, Fe and Co too low in energy beside many of their compounds, so one that has been made can seem unstable, most of all where that element is among its competing phases.", "In our tests r²SCAN made most magnetic metals' net moments too large, a few by over half. A weak moment can be several times too large, and even a large one may not be real."], "caution": "Some of these results are doubtful; see the notes after them.", "structure": {"cell": {"a": 3.01, "b": 4.258, "c": 8.515}, "sites": [["W", "1a", 0, 0, 0], ["Mo", "1c", 0, 0, 0.5], ["Mo", "2r", 0, 0.5, 0.2498], ["Cr", "1f", 0.5, 0.5, 0], ["Cr", "1h", 0.5, 0.5, 0.5], ["Cr", "2s", 0.5, 0, 0.2503]], "relaxed_in": "r²SCAN", "starting_structure": "a calculated one from the Alexandria database"}, "values": {"magnetic_order": "ferrimagnetic", "kind_of_order_is_decided_in_this_method": true, "net_moment_μB_per_formula_unit": 0.77, "magnetisation_T": 0.083, "site_moments_μB": {"W": -0.28, "Mo1": -0.41, "Mo2": -0.39, "Cr1": 0.55, "Cr2": 0.72, "Cr3": 0.63}, "spin_polarisation_at_fermi_level_percent": -9, "list_of_orders": [{"order": "the ground state's order (spins opposed in all of the Cr3–Mo1 pairs at 2.60 Å)", "energy_meV_per_magnetic_atom": 0}, {"order": "no moments", "energy_meV_per_magnetic_atom": 4.4}]}, "ground_state": {"method": "r²SCAN", "program": "dft", "energy_above_hull_meV_per_atom": 173}, "notes_on_the_results": {"notes": ["By their coarse meshes of k-points, the list's energies can be several meV off.", "The polarisation is averaged over about 0.1 eV, and is negative since it favours the minority spin.", "Spins are opposed in all of the Cr3–Mo1 pairs at 2.60 Å and in all of the Cr1–Mo2 pairs at 2.61 Å. DFT often gives a metal weak moments that the real one lacks, so this one's may not be real.", "This is the lowest state found from 72 collinear starts. The list's distances and energies, per Mo or Cr atom, are from rougher runs with fewer k-points, on the structure relaxed from parallel spins. Some spins of a parallel start turned over by themselves, so there is no relaxed parallel state to compare with.", "Its bands and formation energy have no values with spin–orbit coupling, since the further runs for that didn't find the crystal's magnetic state again."]}}